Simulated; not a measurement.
{"property": "formation energy and charge levels of a defect in a 2D semiconductor or insulator", "host": "monolayer MoS₂ (2H) under 2% biaxial tension", "formula": "MoS2", "defect": "an interstitial of C inside the layer", "symbol": "C_i", "series": ["Interstitials in monolayer MoS₂ under 2% biaxial tension, with what is put in changing", "C_i in monolayer MoS₂, with the biaxial strain changing"], "method": "Plane-wave PAW DFT in our DFT code, on a free-standing monolayer that repeats only in its plane, with no symmetry and no vibrations. r²SCAN+rVV10 made 99 rough relaxations in a cell of 48 sites at one k-point, from different sites, remade bonds, random moves and net spins, and from the lowest neutral shapes among 120 relaxations in a learned potential. The search had no starts from the learned potential PET-MAD. In 3,051 other cases its starts gave a neutral form over 0.1 eV (4% of a typical gap) below the other first starts' in 1.0%, and such a form of another defect in 2.4%. That test covered only neutral states. r²SCAN+rVV10 relaxed the lowest few at each charge in the main cell of 108 sites at Γ, and HSE06, which has no dispersion here, relaxed the lowest few of those, and each charge's shape at the next. r²SCAN+rVV10 also tried HSE06's lowest. rev-vdW-DF2 relaxed only r²SCAN+rVV10's lowest, or failing that HSE06's. Each of these three functionals has its own lattice, which is strained and held. Forces were brought under 0.025 eV/Å. The charges from −2 to +2 were tried. The screened hybrid is a single point on HSE06's structure. It is r²SCAN with a share of exact exchange that follows the sheet's calculated screening, from 6% at short range to 100% at long range. Spin–orbit coupling is only in the values that name it, which are single points with any moment along the normal. Each listed charge's lowest state in the main cell was tested by our DFT code's search for lower electronic states. A charged cell is corrected to a lone defect by our own form of the dielectric-slab correction (after Komsa and others, Phys. Rev. X 4, 031044), with r²SCAN+rVV10's static polarisabilities and the far atoms' potentials.", "lab_check_and_known_error": "This kind missed its lab check for levels, sites and ionisation energies, and passed it for the type of doping. The levels were measured by tunnelling in Mo and W dichalcogenides on substrates, while these sheets are free, and are themselves uncertain by 0.1 to 0.35 eV. With spin–orbit shifts added, HSE06's one-electron levels missed 21 measured depths by 0.30 eV on average (14% of the gap, against a mark of 10%), mostly by being shallower, and ordered 87% of clearly different pairs rightly. Its charge transition levels missed 12 by 0.29 eV (15%), the screened hybrid's by 0.27 (14%), and both ordered only 55% rightly. HSE06 had the measured type of doping in 24 of 26 cases, and the site, shape or spin in 10 of 14, some of them measured on thicker crystals, and two hosts' ionisation energies missed by 3% on average. Before doubtful measurements were set aside those were 25 of 29, 10 of 15 and, for three hosts, 6%. No formation energy was checked against a measurement. In r²SCAN+rVV10, and mostly in Mo and W dichalcogenides, a cell about twice as large moved formation energies and levels by 0.02 eV on average (under 1% of the mean energy or gap), though a shallow carrier's can move by 0.2. In that functional VASP repeated 49 formation energies to 0.02 eV on average (0.7% of their mean size), and 99 levels to under 0.01 eV (0.3% of the gap). In 59 cases from across this kind, a search with three times the starts found an HSE06 state that was over 0.1 eV lower (4% of a typical gap) at 10 of 195 charges, by up to 0.85 eV, though at none in a Mo or W dichalcogenide.", "definitions": "A defect counts as named while its guests stay near their sites and no other atom leaves its own by most of a bond. Other defects of the same atoms, such as swaps, weren't searched in full. Charge transition levels are thermodynamic, between the lowest shapes and spins found at each charge, and include the weakly screened energy of charging a sheet in vacuum. Of the band gaps, only the screened hybrid's and G₀W₀'s have that energy too, so a level just beyond another method's edge (a negative depth) can be inside a free sheet's gap. The screened hybrid's depths can be a few tenths of an eV too large, as its gap is mostly wider than G₀W₀'s and lacks spin–orbit coupling. A substrate or a dielectric would narrow the gap, and make donors and acceptors shallower. A carrier spreads over the cell if its mean weight on the outer half of the atoms is over 60% of that on all. A charge that is only such a carrier isn't counted, and a method that doesn't hold a charge has no value for its levels. A defect that is positive at mid-gap acts as a donor, and one that is negative as an acceptor, while a neutral one may still be a deep trap. There two charges are given where a level lies within 0.1 eV, and a neutral defect's spread carrier counts as given up. The screening length is 2π times the in-plane polarisability. One-electron levels are Kohn–Sham eigenvalues above that method's valence band, aligned by the far atoms with no charge correction. They're among the ten bands on either side of the last filled one, less those that spread over the cell. Without spin or spin–orbit coupling each holds two electrons. HSE06's solid reservoirs have r²SCAN+rVV10's cells, which are scaled to its own minimum unless they hold layers, chains or molecules. In a limit that is rich in one of the host's elements, the monolayer sets the other's, and no further compound is considered. A method in which the monolayer is unstable against its elements has no such limits. Heights count from the bent sheet, and nearest atoms are in Å from the defect's middle, with z along the normal. Moments are Hirshfeld's. A small v is a vacancy.", "notes": ["In HSE06 and r²SCAN+rVV10 neutral C_i is metastable, since the same atoms are lower as another defect, which is described at the end. No barrier between them was calculated, and no other neutral value is of that form.", "In HSE06 the level to the charge -2 lies well inside the conduction band, and isn't listed.", "In HSE06 the charge +2 is stable over less than 0.15 eV, which is within the method's error."], "host_values": {"lattice_constants_Å": {"HSE06": [3.213], "r²SCAN+rVV10": [3.236], "rev-vdW-DF2": [3.233]}, "bonds_in_HSE06_Å": {"Mo–S": [2.4]}, "band_gap_eV": {"HSE06": 1.75, "screened hybrid": 2.24, "r²SCAN+rVV10": 1.29, "rev-vdW-DF2": 1.31, "r²SCAN+rVV10 with spin–orbit coupling": 1.29}, "valence_band_from_the_vacuum_eV": {"HSE06": -6.28, "screened hybrid": -6.51, "r²SCAN+rVV10": -6.02, "rev-vdW-DF2": -6.06, "r²SCAN+rVV10 with spin–orbit coupling": -6.01}, "static_screening_length_in_r²SCAN+rVV10_Å": 43.9, "formation_energy_eV_per_formula_unit": {"HSE06": -2.88, "r²SCAN+rVV10": -2.74, "rev-vdW-DF2": -2.64}}, "formation_energy_when_neutral_eV": {"caution": "Some of these results are doubtful; see the notes after them.", "from graphite": {"HSE06": 4.57, "r²SCAN+rVV10": 4.5, "rev-vdW-DF2": 4.27}, "notes_on_the_results": {"caution": ["At the charge 0 the same atoms were 1.1 eV lower as another defect, in HSE06, which isn't counted."]}}, "energy_released_as_the_free_neutral_atom_joins_the_sheet_eV": {"HSE06": 3.11, "r²SCAN+rVV10": 3.21, "rev-vdW-DF2": 3.55}, "agreement_of_the_methods": "HSE06, r²SCAN+rVV10 and rev-vdW-DF2 agree on the sign of the formation energy from the elements, and span 0.30 eV, or 7% of the largest. HSE06, screened hybrid, r²SCAN+rVV10 and rev-vdW-DF2 agree on its charge at mid-gap. From the vacuum, the 4 functionals' (+2/+1) levels span 0.13 eV, or 7% of HSE06's gap. From the vacuum, the 4 functionals' (+1/0) levels span 0.09 eV, or 5% of HSE06's gap. From the vacuum, the 4 functionals' (0/-1) levels span 0.18 eV, or 10% of HSE06's gap. From the vacuum, the 4 functionals' (+2/0) levels span 0.07 eV, or 4% of HSE06's gap.", "states": [{"charge": 2, "method": "HSE06", "net_spin_μB": 0, "structure": "One C lies 1.06 Å from the sheet's middle plane, with 1 S at 1.59 Å and 3 Mo at 1.91 and 2.29 (×2) Å. Of the host's atoms, these have drawn apart: Mo–S from 2.40 to 3.50 Å.", "Bader_charges_e": ["C -1.13"], "charge_correction_eV": 2.98, "nearest_atoms": ["C 0.00 0.00 -1.11", "S 0.98 -0.56 -2.24", "Mo -1.29 0.75 0.09", "Mo 0.47 -2.05 -0.21", "Mo 2.01 0.62 -0.21", "S 0.49 -0.28 1.46", "S -2.86 -0.19 -1.50", "S -1.26 2.58 -1.50", "S -1.24 -3.02 -1.63", "S 2.00 2.58 -1.63", "Mo -2.82 -2.09 -0.04", "Mo 0.41 3.49 -0.04"], "next_states_found": [{"higher_by_eV": {"HSE06": 0.42}, "net_spin_μB": 0, "structure": "One C lies in the sheet's middle plane, in a hollow, with 2 S at 1.88 Å and 3 Mo at 1.94 (×2) and 2.46 Å."}]}, {"charge": 1, "method": "HSE06", "net_spin_μB": 1, "structure": "One C lies in the sheet's middle plane, in a hollow, with 2 S at 1.97 Å and 3 Mo at 1.99 (×2) and 2.25 Å.", "largest_moments_μB": ["Mo 0.30", "Mo 0.30", "Mo 0.21", "C 0.08"], "Bader_charges_e": ["C -0.67"], "charge_correction_eV": 0.75, "nearest_atoms": ["C 0.00 0.00 0.00", "S 0.00 -1.32 -1.46", "S 0.00 -1.32 1.46", "Mo 1.90 -0.59 0.00", "Mo -1.90 -0.59 0.00", "Mo 0.00 2.25 0.00", "S 1.72 1.36 1.53", "S 1.72 1.36 -1.54", "S -1.72 1.36 1.53", "S -1.72 1.36 -1.54", "Mo 0.00 -3.26 0.00"], "next_states_found": [{"higher_by_eV": {"HSE06": 0.12}, "net_spin_μB": 1, "structure": "One C lies 0.88 Å from the sheet's middle plane, bridging two atoms, with 2 S at 1.73 and 1.78 Å and 3 Mo at 2.01, 2.31 and 2.57 Å. Of the host's atoms, these have drawn apart: Mo–S from 2.40 to 3.18 Å."}]}, {"charge": 0, "method": "HSE06", "net_spin_μB": 0, "structure": "One C lies in the sheet's middle plane, in a hollow, with 3 Mo at 2.04 Å.", "Bader_charges_e": ["C -0.62"], "nearest_atoms": ["C 0.00 0.00 0.00", "Mo 1.76 -1.02 0.00", "Mo 0.00 2.04 0.00", "Mo -1.76 -1.02 0.00", "S 1.65 0.95 -1.52", "S -1.65 0.95 1.52", "S -1.65 0.95 -1.52", "S 0.00 -1.90 1.52", "S 0.00 -1.90 -1.52", "S 1.65 0.95 1.52"], "next_states_found": [{"higher_by_eV": {"HSE06": 0.75}, "net_spin_μB": 0, "structure": "One C lies 0.98 Å from the sheet's middle plane, bridging two atoms, with 2 S at 1.75 and 1.83 Å and 3 Mo at 2.05, 2.12 and 2.75 Å. Of the host's atoms, these have drawn apart: Mo–S from 2.40 to 3.24 Å."}]}, {"charge": -1, "method": "HSE06", "net_spin_μB": 1, "structure": "One C lies 1.12 Å from the sheet's middle plane, bridging two atoms, with 2 S at 1.73 Å and 2 Mo at 2.12 Å. Of the host's atoms, these have drawn apart: Mo–S from 2.40 to 3.09 Å and Mo–S from 2.40 to 3.29 Å. The sheet bends by 0.1 Å across the cell.", "largest_moments_μB": ["Mo 0.81", "Mo 0.09", "Mo 0.07", "Mo -0.05"], "Bader_charges_e": ["C -0.67"], "charge_correction_eV": 0.7, "nearest_atoms": ["C 0.00 0.00 1.23", "S 0.42 -1.51 1.97", "S 1.01 1.30 1.82", "Mo 1.82 -0.47 0.25", "Mo -1.75 0.03 0.03", "S -1.90 1.83 1.58", "S -0.01 -1.15 -1.26", "Mo -0.24 2.64 0.07", "S 1.48 1.48 -1.26", "Mo 0.00 -3.09 0.15", "S -3.26 -1.06 1.56", "S -1.74 1.76 -1.54"], "next_states_found": [{"higher_by_eV": {"HSE06": 0.17}, "net_spin_μB": 1, "structure": "One C lies 0.48 Å from the sheet's middle plane, in a hollow, with 2 S at 1.73 and 1.90 Å and 2 Mo at 1.98 and 2.04 Å. Of the host's atoms, these have drawn apart: Mo–S from 2.40 to 3.43 Å. Its moments are opposed (a broken-symmetry state), so this isn't a true gap between multiplets."}]}], "lowest_neutral_shapes_of_the_search": [{"method": "r²SCAN+rVV10, roughly, in the small cell", "above_the_lowest_eV": 0.0, "net_spin_μB": 0, "structure": "One C lies in the sheet's middle plane, in a hollow, with 3 Mo at 2.04 Å."}, {"method": "r²SCAN+rVV10, roughly, in the small cell", "above_the_lowest_eV": 0.8, "net_spin_μB": 0, "structure": "One C lies 0.97 Å from the sheet's middle plane, bridging two atoms, with 2 S at 1.76 and 1.85 Å and 3 Mo at 2.05, 2.12 and 2.71 Å. Of the host's atoms, these have drawn apart: Mo–S from 2.42 to 3.22 Å."}, {"method": "r²SCAN+rVV10, roughly, in the small cell", "above_the_lowest_eV": 0.86, "net_spin_μB": 0, "structure": "One C lies 0.90 Å from the sheet's middle plane, bridging two atoms, with 2 S at 1.72 and 1.79 Å and 3 Mo at 2.04, 2.37 and 2.73 Å. Of the host's atoms, these have drawn together: Mo–Mo from 3.24 to 2.83 Å and Mo–Mo from 3.24 to 2.86 Å. Of the host's atoms, these have drawn apart: Mo–S from 2.42 to 3.36 Å."}, {"method": "r²SCAN+rVV10, roughly, in the small cell", "above_the_lowest_eV": 1.04, "net_spin_μB": 0, "structure": "One C lies 1.13 Å from the sheet's middle plane, bridging two atoms, with 2 S at 1.75 Å and 3 Mo at 2.02 and 2.74 (×2) Å. Of the host's atoms, these have drawn apart: Mo–S from 2.42 to 3.15 Å and Mo–S from 2.42 to 3.20 Å."}], "the_same_neutral_atoms_as_another_defect": {"lower_by_eV": {"HSE06": 1.15, "r²SCAN+rVV10": 1.18}, "method": "HSE06", "net_spin_μB": 0, "structure": "One S lies 0.98 Å outwards and 0.67 Å sideways from a site of S, with 1 C at 1.65 Å and 1 Mo at 2.62 Å. From it, that site's other neighbours are 2 Mo at 3.43 Å. One C lies 0.41 Å inwards and 0.21 Å sideways from a site of S, with 1 S at 1.65 Å and 3 Mo at 2.11 (×2) and 2.23 Å."}, "run_times": ["r²SCAN+rVV10 single point in our DFT code (48 atoms): 21 s on 4 vCPUs (Intel Xeon).", "r²SCAN+rVV10 rough relaxations of the search, up to eight in turn, in our DFT code, 20 runs (49 atoms): 64 to 1,106 s each on 4 vCPUs (AMD EPYC 9755).", "relaxations with a learned potential, and not DFT (49 atoms): 7 s on one shared H100.", "r²SCAN+rVV10 single point in our DFT code, 7 runs (108 to 109 atoms): 36 to 196 s each on 16 vCPUs (AMD EPYC 9755, Intel Xeon).", "r²SCAN+rVV10 relaxation in our DFT code, 14 runs (109 atoms): 76 to 270 s each on 16 vCPUs (AMD EPYC 9755, Intel Xeon Platinum 8488C).", "HSE06 single point in our DFT code (108 atoms): 9 s on one H200.", "HSE06 relaxation in our DFT code, 14 runs (109 atoms): 11 to 29 s each on one H100.", "r²SCAN+rVV10 search for a lower electronic state in our DFT code, 8 runs (109 atoms): 332 to 846 s each on 16 vCPUs (AMD EPYC 9755, Intel Xeon 6975P-C).", "HSE06 search for a lower electronic state in our DFT code, 6 runs (109 atoms): 31 to 153 s each on one H100.", "screened hybrid single point in our DFT code (108 atoms): 485 s on 16 vCPUs (AMD EPYC).", "screened hybrid single point with a search for a lower electronic state in our DFT code, 5 runs (109 atoms): 31 to 75 s each on one H100.", "rev-vdW-DF2 single point in our DFT code (108 atoms): 69 s on 16 vCPUs (Intel Xeon).", "rev-vdW-DF2 relaxation with a search for a lower electronic state in our DFT code, 5 runs (109 atoms): 97 to 361 s each on 16 vCPUs (AMD EPYC 9755).", "r²SCAN+rVV10 spin–orbit single point in our DFT code (108 atoms): 188 s on 32 vCPUs (Intel Xeon).", "r²SCAN+rVV10 spin–orbit single point with a search for a lower electronic state in our DFT code, 5 runs (109 atoms): 16 to 37 s each on one H100."]}